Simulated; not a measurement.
{"formula": "ZnSnSbP", "space_group": "Cc", "property": "surface energy and band edges", "of": {"face": "(1 1 0)", "terminations": ["Zn, with P at 0.32 Å beneath it as cut", "Sb, with Zn at 0.68 Å beneath it as cut"]}, "method": {"name": "r²SCAN+rVV10 on a slab, with HSE06 for the band edges that are marked so", "program": "dft", "known_error": "We haven't tested such a face's values against measurement."}, "notes": ["The surface stress is rough: in our test on one face of a metal, it went from 0.8 to 1.9 N/m with the mesh and the thickness.", "The cut breaks 5.1 Zn–Sb (2.63 to 2.64 Å), 2.5 Sn–Sb (2.79 Å) and 2.5 Zn–P (2.37 Å) bonds per nm², for the two new faces together.", "The slab's two sides differ, so its energy and stress are their means, and any pair of numbers is in the order of the terminations.", "The slab is bare and stoichiometric. A learned potential (PET-OMat) chose its cut and starting positions, from which r²SCAN+rVV10 relaxed it, with its middle held. A reconstruction may have been missed.", "The values leave out spin–orbit coupling.", "The remaining notes are on the crystal's structure and ground state.", "Without spin–orbit coupling, a narrow gap in r²SCAN+rVV10 of a compound of Sb, Te, Hg or Tl can be too wide as well as too narrow."], "caution": "Some of these results are doubtful; see the notes after them.", "values": {"mean_surface_energy_J_per_m2": 0.76, "ionisation_energy_eV": null, "electron_affinity_eV": null, "mean_tensile_surface_stress_averaged_over_directions_N_per_m": 1.2, "outer_atoms_move_out_from_slab_middle_A": [{"Zn": -0.83}, {"Sb": 0.04}]}, "structure": {"cell": {"a": 8.429, "b": 8.431, "c": 7.268, "beta": 125.34}, "sites": [["Zn", "4a", 0, 0.1494, 0], ["Sn", "4a", 0.0378, 0.3886, 0.5008], ["Sb", "4a", 0.1316, 0.1097, 0.7513], ["P", "4a", 0.1564, 0.3652, 0.2499]], "relaxed_in": "r²SCAN+rVV10", "starting_structure": "a calculated one from the Open Quantum Materials Database", "slab": {"atoms": 32, "thickness_A": 21.3, "surface_cell": {"a": 5.96, "b": 7.27, "gamma": 114.1}}}, "ground_state": {"method": "r²SCAN+rVV10", "program": "dft", "energy_above_hull_meV_per_atom": 24, "magnetic_order": "none"}, "notes_on_the_results": {"notes": ["Once relaxed, the slab seems to have an electric field inside, which tilts its levels from one face to the other. So its levels are unreliable, and aren't given as values.", "The slab has no gap, because its faces have states of their own or charge passes between them. Moments or a larger reconstruction could open a gap and lower the energy.", "Another cut of this face gives 0.76 J/m², as the mean of its two sides."]}, "run_times": {"this_property": ["The learned potential PET-OMat, first guess at the structure, which DFT may not use (8 atoms): 9 s on 4 vCPUs (Intel Xeon).", "The learned potential PET-OMat, screening and relaxations of candidate slabs, 5 runs (at most 128 atoms): from 41 s (1 face) to 5.3 min (14 faces) on 16 vCPUs (AMD EPYC), summing to 9.4 min.", "r²SCAN+rVV10 single point, 20 runs: from 23 s (24 atoms, 12 k-points, cell with vacuum) to 5.5 min (64 atoms, 50 k-points, cell with vacuum) on 16 vCPUs, summing to 33 min.", "r²SCAN+rVV10 single point, 15 runs: from 18 s (8 atoms, 140 k-points) to 4.0 min (48 atoms, 15 k-points, cell with vacuum) on 4 vCPUs, summing to 18 min.", "r²SCAN+rVV10 single point, 5 runs (cell with vacuum): from 4 s (48 atoms, 12 k-points) to 12 s (64 atoms, 50 k-points) on one H100 GPU, summing to 33 s.", "r²SCAN+rVV10 relaxation in a fixed cell (24 atoms, 16 k-points, cell with vacuum, 6 steps): 3.1 min on 4 vCPUs (Intel Xeon 6975P-C).", "r²SCAN+rVV10 relaxation in a fixed cell, 7 runs (cell with vacuum): from 19 s (24 atoms, 16 k-points, 5 steps) to 98 s (64 atoms, 8 k-points, 6 steps) on 16 vCPUs, summing to 7.2 min.", "r²SCAN+rVV10 relaxation in a fixed cell, 3 runs (8 k-points, cell with vacuum): from 6 s (48 atoms, 6 steps) to 7 s (64 atoms, 7 steps) on one H100 GPU, summing to 20 s.", "HSE06 single point with band energies (8 atoms, 75 k-points, bands at 4 k-points): 28 s on 16 vCPUs (AMD EPYC).", "r²SCAN+rVV10 single point with band energies, 2 runs (8 atoms, bands at 1 k-point): 12 s (75 k-points) and 14 s (100 k-points) on 4 vCPUs (Intel Xeon).", "r²SCAN+rVV10 single point with band energies, 4 runs (cell with vacuum): from 76 s (40 atoms, 16 k-points, bands at 20 k-points) to 4.9 min (64 atoms, 15 k-points, bands at 22 k-points) on 16 vCPUs (Intel Xeon), summing to 11 min.", "HSE06 single point, 5 runs (cell with vacuum): from 98 s (24 atoms, 12 k-points) to 5.2 min (48 atoms, 6 k-points) on 16 vCPUs (Intel Xeon), summing to 16 min.", "Together these used 22 vCPU-hours and 52 s of an H100.", "These runs were for 8 cuts of its faces together."]}}